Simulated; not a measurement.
{"series": "Selective deposition: each precursor, with no inhibitor, on two surfaces. The first is bare Cu(111), and the second is amorphous HfO₂ with 6.7 F per nm²", "what_changes": "the precursor", "about": "These values are gathered from the members' own records, and the series may have further members that aren't given here. A pair of members is compared in the methods that have both. The methods disagree on it if two put it in opposite orders, each by more than any stated margin, and it's otherwise too close to tell if one is within that margin. Signs are counted likewise. A percentage is null where the mean size is within the margin. Agreement between methods doesn't show that they're right.", "quantities": [{"quantity": "log₁₀ of the precursor's uptake on the first surface over that on the second, at 250 °C"}, {"quantity": "the precursor's binding energy on the first clean surface less that on the second, in eV, which is negative where the first binds it more strongly", "methods_and_checks": ["Plane-wave PAW DFT, on periodic slabs. Learned potentials quenched any glass and proposed the poses and paths, and r²SCAN+rVV10 refined the lowest, so it gives the structures, bond lengths and charges. The other functionals' energies are single points on those structures, with hybrids only where the slab has a gap. A lower pose or path may exist, and only a few sorts of first reaction were searched. This method's transition states missed our check against measurements: r²SCAN+rVV10 put 18 of 19, mostly of small molecules on silicon and metals, lower against the gas than experiments do, and was off by 0.38 eV on average (76% of their mean size, or 3.7 decades in a rate at 250 °C), and rev-vdW-DF2 by 0.30 eV (59%). A second check judged r²SCAN+rVV10's mean errors by pass marks that we fixed beforehand. Its measurements are mostly of small molecules, and its desorptions mostly of weakly bound ones, near 200 K. The 55 free-energy barriers to desorption from metals were 22% off, mostly too high, which passes, but is no better than guessing one value for all (rev-vdW-DF2 was 30% off, mostly too low, and misses). Without Au and Ag r²SCAN+rVV10's error is 32%, which would miss. The 31 on bare oxides and graphite were 18% off, which passes (rev-vdW-DF2 was 29% off, and misses). The 20 prefactors of desorption were 1.5 decades off, mostly too high, which only just passes, but is no better than guessing one value for all. The 16 free-energy barriers to a first reaction on metals were 26% off, mostly too low, which misses (rev-vdW-DF2 was 26% off, mostly too low, and misses). The 14 free-energy barriers to a layer's decomposition on metals were 51% off, mostly too high, which misses, and is no better than guessing one value for all (rev-vdW-DF2 was 50% off, and misses). The worst was four times too high, in a perfect layer that left its fragments no free site, and 3 more layers gave no value. The 10 chances that a precursor reacts at a collision were 4.2 decades off, too high in 8, which misses, and is no better than guessing one value for all (rev-vdW-DF2 was 4.0 decades off, too high in 8, and misses). About half of those references are our estimates from the dose that saturates a face, whereas the calculation is for its best site. The 12 chances that H₂ or CH₄ reacts at a collision with a metal were 1.6 decades off, too high in 12, which passes (rev-vdW-DF2 was 1.0 decades off, too high in 10, and passes). The 43 full layers' densities were 27% off, which misses. On metals the outcome was right for 42 of 43 molecules that react on heating, and 18 of 27 that leave whole, which misses. Another 5 of its slowest cases hadn't ended. No rate was checked for a precursor of Mo, Ru or Hf, on a native oxide, or for any precursor on a layer. These are calculated steps on ideal slabs, and no forecast of whether or where a film grows, even where the methods agree. A rule that we built on such steps called 22 of 50 published cases of selective deposition rightly (44%), where always saying “no selectivity” gets 25."], "members": [{"member": "Hf(MeCp)₂Me(OMe) [methoxo(methyl)bis(methylcyclopentadienyl)hafnium]", "r²SCAN+rVV10": 0.81, "rev-vdW-DF2": 0.7, "optB88-vdW": 0.95}, {"member": "Hf(NEtMe)₄ [tetrakis(ethylmethylamido)hafnium]", "note": "Its binding on fluorinated HfO₂ has these doubts. The bound molecule comes within 3.0 Å of its periodic image, so its energy includes that contact.", "r²SCAN+rVV10": 0.94, "rev-vdW-DF2": 0.9, "optB88-vdW": 1.23}, {"member": "HfCl₄ [hafnium tetrachloride]", "note": "Its binding on fluorinated HfO₂ has these doubts. The face has rearranged under the bound molecule, in that 1 of its Hf–F bonds parted. The binding includes that, and no barrier to it was searched for.", "r²SCAN+rVV10": 1.07, "rev-vdW-DF2": 1.03, "optB88-vdW": 1.23}, {"member": "HfCp(NMe₂)₃ [(cyclopentadienyl)tris(dimethylamido)hafnium]", "note": "Its binding on Cu(111) has these doubts. The bound molecule comes within 2.3 Å of its periodic image, so its energy includes that contact.", "r²SCAN+rVV10": 1.02, "rev-vdW-DF2": 0.96, "optB88-vdW": 1.2}], "agreement": {"margin": 0.05, "all methods": {"on_each_member's_sign": {"agree": 4, "disagree": 0}, "on_each_pair's_order": {"agree": 3, "disagree": 0, "too_close_to_tell": 3}}, "rev-vdW-DF2 against r²SCAN+rVV10": {"on_each_member's_sign": {"agree": 4, "disagree": 0}, "on_each_pair's_order": {"agree": 5, "disagree": 0, "too_close_to_tell": 1}, "mean_difference": -0.0625, "mean_absolute_difference_as_percent_of_the_mean_size": 6.5, "mean_absolute_difference_in_changes_between_members_as_percent_of_their_mean_size": 26.7}, "optB88-vdW against r²SCAN+rVV10": {"on_each_member's_sign": {"agree": 4, "disagree": 0}, "on_each_pair's_order": {"agree": 3, "disagree": 0, "too_close_to_tell": 3}, "mean_difference": 0.192, "mean_absolute_difference_as_percent_of_the_mean_size": 20.1, "mean_absolute_difference_in_changes_between_members_as_percent_of_their_mean_size": 54.7}}}]}